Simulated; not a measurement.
{"property": "binding energies and charge levels of a defect pair", "host": "monoclinic ZrO₂", "formula": "ZrO2", "space_group": "P2_1/c", "defect": "Sc on a site of Zr next to Y on a site of Zr", "symbol": "Sc_Zr–Y_Zr", "method": "The defects' values and the gaps are calculated by DFT, and not measured. The main ones are the hybrid HSE06's, with PBE0's and r²SCAN's beside them where those were obtained. The program is the DFT code, a plane-wave PAW code, at 420 eV, with one mean-value k-point in each supercell. In every functional the cell is held at r²SCAN's lattice, and the host's sites and the distances between them are r²SCAN's. At each charge r²SCAN relaxed many starts in the small cell (sites, bonds made or broken, spins and random moves), and the best of those in the main cell. HSE06 then relaxed the best few at the charges that might be stable, with further starts where a carrier might settle on one atom. PBE0, whose gap is wider, relaxed HSE06's lowest states again. Charged cells have Kumagai and Oba's correction (Phys. Rev. B 89, 195205), by our own code, with the static permittivity. Band edges are the perfect crystal's in the same functional, a hybrid's from a coarse mesh plus r²SCAN's change to a fine one, and they aren't shifted to the measured gap. As a check of the size, r²SCAN's lowest structures were relaxed again in the large cell. There is no spin–orbit coupling, dispersion term or vibrational energy. Each run's spin is collinear and fixed. Open shells with no net spin were tried only on dangling bonds in a covalent crystal, or where some moments had turned over by themselves. Holes on separate anions were mostly tried only with parallel spins, so their net spin is undecided.", "known_error": "Against 60 measured levels of pairs, most of them in Si and none a deep one in an oxide, this method's HSE06 missed by 0.09 eV on average and by at most 0.42, so close levels or spins may be in the wrong order, and 14 of the 60 came out metastable or at or beyond a band's edge. Against 18 measured binding energies HSE06 missed by 0.21 eV on average and by at most 0.74, nearly always binding too strongly. Other functionals' values weren't checked against measurements. Levels in wide-gap oxides and nitrides are probably less sure, since they move with the share of exact exchange. The large cell moved about 95% of r²SCAN's levels and bindings by 0.09 eV or less, though it tends to move a layered host's further. Searching 61 defects again, with three times the random moves, found a lower state in HSE06 for 5 of them, by 0.2 to 0.5 eV, and at 7 of 183 stable charges.", "definitions": "The two parts are nearest neighbours of their kinds of site, and an interstitial lies beside its partner or on an atom beside it. A binding energy is the separate parts' energy less the pair's, so it's positive where they attract. At a fixed charge the parts share it in the cheapest way that their counted states allow, which may leave a hole (h⁺) or an electron (e⁻) to the crystal. At a given Fermi level each has its own stable charge, and electrons come and go at that level. A neutral defect is the lowest of its neutral state and its charged ones with their carriers given to the crystal, at the band's edge or self-trapped. Each charge has the lowest sites, shape and spin that were found for it, so a level may join states on unlike sites. Levels are thermodynamic. Stable charges, structures and unlabelled values are HSE06's. A level at or just beyond an edge is of a localised state, and may lie inside the real gap, above all where HSE06's is too narrow. Another functional's values are for the same charges, from its own valence band, and may lie outside its own gap. They're left out where no such state was obtained in it, or its lowest isn't counted. A state isn't counted if a carrier has over 30% of its weight spread on the far half of the atoms, so shallow, hydrogen-like levels are missing, and such a donor or acceptor shows as charged across the gap. Nor is one in which the host breaks down at an extreme charge, by joining its anions with more holes than the parts bring or by further atoms leaving their sites, though most that have a milder charge's shape do count, as do most pairs with v_O at +2. Such states weren't searched in full. A state's energy is its cell's less the perfect cell's, with its electrons exchanged at the valence band's top and no reservoir for its atoms. Its nearest atoms are in Å from its middle. An atom's moment is the spin in its share of the cell, which can be a neighbour's dangling bond's. A small v is a vacancy.", "notes_with_values_in_HSE06_unless_they_name_another_method": ["Some of these results are doubtful; see the notes after them."], "band_gap_eV": {"HSE06": 5.21, "PBE0": 5.97, "r2SCAN": 4.16}, "binding_energies": {"at_fixed_charge": [{"reaction": "Sc_Zr(0) + Y_Zr(0) → Sc_Zr–Y_Zr(0)", "doubt": "Undecided, since in HSE06 it would move by -0.9 eV with the rearranged states that aren't counted.", "binding_eV": {"HSE06": 1.36, "PBE0": 1.36}}, {"reaction": "Sc_Zr(-1) + Y_Zr(-1) → Sc_Zr–Y_Zr(-2)", "binding_eV": {"HSE06": -0.14, "PBE0": -0.14, "r2SCAN": -0.13, "r2SCAN_in_the_large_cell": -0.14}}], "by_fermi_level_in_HSE06": [{"fermi_level": "the host's own trapped hole's", "reaction": "Sc_Zr(+1) + Y_Zr(+1) + 2 e⁻ → Sc_Zr–Y_Zr(0)", "doubt": "Undecided, since in HSE06 it would move by -2.0 eV with the rearranged states that aren't counted.", "binding_eV": {"HSE06": 1.06}}, {"fermi_level": "mid-gap", "reaction": "Sc_Zr(-1) + Y_Zr(-1) → Sc_Zr–Y_Zr(-2)", "binding_eV": {"HSE06": -0.14}}, {"fermi_level": "the conduction band's bottom", "reaction": "Sc_Zr(-1) + Y_Zr(-1) → Sc_Zr–Y_Zr(-2)", "binding_eV": {"HSE06": -0.14}}], "between_neutral_defects_in_HSE06": {"binding_eV": {"HSE06": 1.36}, "with_their_carriers_in_the_crystal": []}, "further_apart_in_r2SCAN": {"charge": -2, "about": "Some pairings beyond nearest neighbours, on the nearest pair's kinds of site, each relaxed once at its spin, with no search. A negative energy means that it's bound more strongly.", "pairings": [{"sites_apart_Å": 4.56, "energy_above_the_nearest_pair_eV": {"r2SCAN": -0.02}}]}}, "stable_charges_in_HSE06": [0, -2], "charge_transition_levels": [{"transition": "(0/-2)", "above_valence_band_eV": {"HSE06": 1.28, "PBE0": 1.67, "r2SCAN": 0.52, "r2SCAN_in_the_large_cell": 0.54}, "below_conduction_band_in_HSE06_eV": 3.92}], "levels_of_metastable_charges_between": [{"transition": "(0/-1)", "above_valence_band_eV": {"HSE06": 1.79, "r2SCAN": 0.83}, "below_conduction_band_in_HSE06_eV": 3.42}, {"transition": "(-1/-2)", "above_valence_band_eV": {"HSE06": 0.78, "r2SCAN": 0.22}, "below_conduction_band_in_HSE06_eV": 4.43}], "parts_alone": {"Sc_Zr": {"stable_charges_in_HSE06": [1, 0, -1], "charge_transition_levels": [{"transition": "(+1/0)", "above_valence_band_eV": {"HSE06": 0.34, "PBE0": 0.73}, "below_conduction_band_in_HSE06_eV": 4.87}, {"transition": "(0/-1)", "above_valence_band_eV": {"HSE06": 0.58, "PBE0": 0.97, "r2SCAN": 0.08, "r2SCAN_in_the_large_cell": 0.07}, "below_conduction_band_in_HSE06_eV": 4.62}]}, "Y_Zr": {"stable_charges_in_HSE06": [1, 0, -1], "charge_transition_levels": [{"transition": "(+1/0)", "above_valence_band_eV": {"HSE06": 0.31, "PBE0": 0.68}, "below_conduction_band_in_HSE06_eV": 4.9}, {"transition": "(0/-1)", "above_valence_band_eV": {"HSE06": 0.48, "PBE0": 0.86}, "below_conduction_band_in_HSE06_eV": 4.73}]}}, "states": [{"method": "HSE06", "charge": 0, "stable_for_fermi_levels_eV": [0.0, 1.28], "net_spin_μB": 0, "structure": "One O lies between the sites, with 1 O at 1.44 Å, 1 Sc at 2.14 Å, 1 Y at 2.44 Å and 1 Zr at 2.47 Å. One Sc lies on a 7-fold site of Zr, with 7 O at 2.08 to 2.23 Å. One Y lies on a 7-fold site of Zr, with 7 O at 2.18 to 2.44 Å. A 3-fold site of O is empty, 1.38 Å from the O, 2.27 Å from the Sc and 2.07 Å from the Y.", "energy_eV": {"HSE06": 2389.671}, "of_which_Kumagai_Oba_correction_eV": 0, "nearest_atoms": ["O 0.32 -0.22 -0.73", "Sc 1.34 1.56 -0.14", "Y -1.70 -1.20 0.25", "O 0.35 0.62 -1.90", "O 1.95 2.91 1.33", "O -0.54 2.45 -0.37", "O 2.36 2.96 -1.33", "O -0.48 -2.88 -0.41", "O 2.85 0.27 -1.13", "O -2.45 0.36 -1.15", "O 2.15 0.31 1.52", "O -0.83 -1.84 2.22", "O -3.29 -2.39 1.36", "O -2.85 -2.31 -1.37", "Zr 0.88 -0.88 2.69", "O -2.83 0.38 1.57", "Zr 1.70 -0.86 -2.68", "O -0.36 0.71 3.18", "O -0.04 -1.92 -3.02", "O 1.87 -2.35 1.33", "O 2.37 -2.32 -1.30"], "next_state_found": {"method": "HSE06", "higher_by_eV": {"HSE06": 0.06}, "net_spin_μB": 0, "structure": "One Sc lies on a 7-fold site of Zr, with 7 O at 2.05 to 2.25 Å. One Y lies on a 7-fold site of Zr, with 7 O at 2.18 to 2.36 Å. Those two atoms are 3.43 Å apart. Of the host's other atoms, these have drawn together: O–O from 2.80 to 1.44 Å. Of the host's other atoms, these have drawn apart: O–Zr from 2.16 to 2.88 Å."}}, {"method": "HSE06", "charge": -1, "stable_for_fermi_levels_eV": null, "net_spin_μB": 1, "structure": "One Sc lies on a 7-fold site of Zr, with 7 O at 2.08 to 2.28 Å. One Y lies on a 7-fold site of Zr, with 7 O at 2.17 to 2.36 Å. Those two atoms are 3.45 Å apart. Its largest moments, in μB, are 0.86 on O.", "energy_eV": {"HSE06": 2391.459}, "of_which_Kumagai_Oba_correction_eV": 0.141}, {"method": "HSE06", "charge": -2, "stable_for_fermi_levels_eV": [1.28, 5.21], "net_spin_μB": 0, "structure": "One Sc lies on a 7-fold site of Zr, with 7 O at 2.07 to 2.37 Å. One Y lies on a 7-fold site of Zr, with 7 O at 2.18 to 2.36 Å. Those two atoms are 4.02 Å apart.", "energy_eV": {"HSE06": 2392.237}, "of_which_Kumagai_Oba_correction_eV": 0.424, "nearest_atoms": ["Sc 0.21 -1.50 -1.33", "Y -0.21 1.50 1.33", "O -0.98 -3.01 -0.55", "O -1.51 -0.38 -1.63", "O 0.98 -0.08 0.09", "O -0.56 -2.20 -3.22", "O -2.05 0.39 0.98", "O 1.80 -2.63 -2.30", "O -1.44 3.14 2.11", "O 0.52 -0.03 2.81", "O -1.02 2.26 -0.65", "O 1.43 2.72 0.28", "O 1.35 0.08 -2.55", "O 0.97 2.63 3.04", "O 1.39 -2.62 0.39"], "next_state_found": {"method": "HSE06", "higher_by_eV": {"HSE06": 0.03}, "net_spin_μB": 0, "structure": "One Sc lies on a 7-fold site of Zr, with 7 O at 2.06 to 2.32 Å. One Y lies on a 7-fold site of Zr, with 7 O at 2.18 to 2.36 Å. Those two atoms are 3.44 Å apart."}}], "search": {"charges_tried": [-4, -3, -2, -1, 0, 1], "r2SCAN_relaxations_in_the_small_cell": 294, "r2SCAN_relaxations_in_the_main_cell": 21, "HSE06_relaxations": 21}, "host_crystal": {"lattice": "relaxed in r²SCAN", "primitive_cell_Å": ["5.1540 0.0000 -0.0098", "0.0000 5.2256 0.0000", "-0.8618 0.0000 5.2606"], "atoms_Å": ["Zr 0.9036 0.2201 1.5249", "Zr 3.3885 5.0055 3.7259", "Zr 3.8195 2.8328 1.0956", "Zr 0.4727 2.3927 4.1552", "O -0.1904 3.8812 2.7459", "O 4.4826 1.3444 2.5049", "O 4.0516 1.2684 5.1352", "O 0.2405 3.9572 0.1156", "O 1.6574 0.8734 3.4432", "O 2.6348 4.3522 1.8076", "O 2.2039 3.4861 4.4379", "O 2.0883 1.7394 0.8129"], "static_permittivity_in_r2SCAN_xx_yy_zz": [22.5, 21.0, 16.8], "supercells": {"small": {"atoms": 72, "nearest_image_Å": 9.6}, "main": {"atoms": 144, "nearest_image_Å": 12.5, "matrix": [[-1, -2, -1], [1, -2, 1], [-2, 1, 1]], "k_point": [0.23, -0.23, 0.208]}, "large": {"atoms": 288, "nearest_image_Å": 16}}}, "notes_on_the_results": {"notes_with_values_in_HSE06_unless_they_name_another_method": ["Sc_Zr–Y_Zr(0) has more of the host's atoms off their sites than at -2, so its further carriers may be held by the rearranged host as much as by the defect.", "Sc_Zr–Y_Zr(+1) has a state in which atoms of the host have joined or left their sites to take the further holes, which isn't counted. It would lie under the less positive charges for a Fermi level below 0.53 eV.", "Sc_Zr(+1) has a state in which atoms of the host have joined or left their sites to take the further holes, which isn't counted. It would lie under the less positive charges for a Fermi level below 1.00 eV. The state that is given lies 1.08 eV above it.", "Sc_Zr(+2) has a state in which atoms of the host have joined or left their sites to take the further holes, which isn't counted. It would lie under the less positive charges for a Fermi level below 0.79 eV.", "Y_Zr(+1) has a state in which atoms of the host have joined or left their sites to take the further holes, which isn't counted. It would lie under the less positive charges for a Fermi level below 0.91 eV. The state that is given lies 1.03 eV above it.", "Y_Zr(+2) has a state in which atoms of the host have joined or left their sites to take the further holes, which isn't counted. It would lie under the less positive charges for a Fermi level below 0.67 eV.", "In HSE06 the host traps a hole by itself, 0.17 eV from the band's edge, so a further one that a defect holds no more than 0.05 eV deeper isn't counted."]}, "run_times": ["search of many r²SCAN relaxations, four at a time, in the small cell, 8 runs (72 atoms): 431 to 1,228 s each on 16 vCPUs (AMD EPYC).", "r²SCAN relaxation, in the main cell, 23 runs: 39 to 387 s each on 8 vCPUs (AMD EPYC, Intel Xeon).", "HSE06 band edges, in the primitive cell (12 atoms): 15 s on 32 vCPUs (AMD EPYC).", "r²SCAN band edges, in the primitive cell, 2 runs (12 atoms): 4 to 33 s each on 32 vCPUs (AMD EPYC).", "HSE06 relaxation, in the main cell, 22 runs: 6 to 30 s each on one H100.", "r²SCAN relaxation, in the large cell, 3 runs: 4 to 6 s each on one H100.", "PBE0 relaxation, in the main cell, 3 runs: 5 to 7 s each on one H100.", "PBE0 band edges, in the primitive cell (12 atoms): 13 s on 32 vCPUs (AMD EPYC)."]}